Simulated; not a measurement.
{"formula": "GeN2", "space_group": "Pa-3", "property": "relaxed structure and formation energy", "method": {"name": "r²SCAN", "program": "dft", "known_error": "On compounds other than oxides and halides in our tests, it missed measured formation enthalpies by 0.06 eV per atom and volumes by 1.6% on average. Its competing phases and elements may have used one too. Put on one zero, their energies agreed within 0.13 meV per atom in nine of ten, but about one magnetic run in fifty ended in another state."}, "notes": ["A learned potential took the relaxation's first steps, and DFT finished it. No distortion of lower symmetry was looked for, except any that an order of spins or orbitals brings, so the crystal may be unstable against one.", "The hull is built from a list of measured and predicted phases of these elements, in the same method. Most of those were relaxed by a learned potential and then loosely by DFT, which in a few left the potential's cell as it was.", "The formation energy is relative to diamond Ge and N₂ molecules.", "Our list of phases has no other structure of this formula, so none was compared.", "The gap in r²SCAN is typically 20 to 30% too narrow, by our tests."], "structure": {"cell": {"a": 4.678}, "sites": [["Ge", "4a", 0, 0, 0], ["N", "8c", 0.4103, 0.4103, 0.4103]], "relaxed_in": "r²SCAN", "before_relaxation": {"source": "a calculated one from the Open Quantum Materials Database", "space_group": "Pa-3", "cell": {"a": 4.695}, "sites": [["Ge", "4a", 0, 0, 0], ["N", "8c", 0.4112, 0.4112, 0.4112]]}}, "values": {"formation_energy_eV_per_atom": 0.195, "energy_above_hull_meV_per_atom": 325, "cohesive_energy_eV_per_atom": 4.29, "band_gap_eV": 2.97, "gap_is_direct": false, "least_direct_gap_eV": 3.43, "density_g_per_cm3": 6.53, "volume_Å3_per_atom": 8.53, "magnetic_order": "none", "dimensions_of_bonding": 3, "is_polar": false, "nearest_neighbours_Å": {"N–N": 1.45, "Ge–N": 2.01}, "neighbours": {"Ge": "6 N at 2.01 Å [GeN₆ octahedron]", "N": "1 N at 1.45 Å and 3 Ge at 2.01 Å"}, "shortest_distances_of_other_pairs_Å": {"Ge–Ge": 3.31}, "lowest_mixture_of_other_formulas": [{"formula": "Ge3N4", "space_group": "P6_3/m", "share_of_atoms": 0.778, "formation_energy_eV_per_atom": -0.164, "structure_is_from": "the Materials Project"}, {"formula": "N2", "space_group": "Pa-3", "share_of_atoms": 0.222, "formation_energy_eV_per_atom": -0.016, "structure_is_from": "the Materials Project"}], "energy_above_that_mixture_meV_per_atom": 325}, "notes_on_the_results": {"notes": ["Through its 6 N, Ge shares corners with 12 Ge (Ge–N–Ge 111°).", "No moments survive from a start with parallel spins.", "The band gap is indirect, from Γ to a point near k = (0.25, 0.25, 0.25). The least direct gap lies at a point near k = (0.2, 0, 0). Here k is in the reciprocal axes of the conventional cell."]}, "run_times": {"relaxation_and_ground_state": ["r²SCAN single point, 2 runs (12 atoms): 4 s (5×5×5 k-mesh, spin-polarised) and 5 s (432 k-points) on 4 vCPUs.", "r²SCAN relaxation (12 atoms, 5×5×5 k-mesh, 5 steps): 5 s on 4 vCPUs (AMD EPYC).", "r²SCAN single point with band energies, 2 runs (12 atoms, 5×5×5 k-mesh): 7 s (bands at 49 k-points) and 7 s (bands at 25 k-points) on 4 vCPUs.", "Together these used 1.9 vCPU-minutes."]}}